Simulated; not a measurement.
{"formula": "BaAgZn2", "space_group": "R3m", "property": "Bader charges", "method": {"name": "r²SCAN, with Bader's analysis of the density", "program": "our DFT code", "known_error": "In our tests on over 100 crystals, our DFT code's and VASP's mean charges of an element differed by 0.01 e in the median, and by about 0.3 e at most, in perchlorates, where our DFT code's match a calculation with all the electrons."}, "notes": ["Sites are numbered by element in the order of the structure's list, and are given only where an element's atoms differ by 0.05 e or more.", "A Bader charge is not an oxidation state: in a salt it's usually smaller, and in an alloy it also counts how the atoms share the space.", "Our own script averages the atoms' charges, and gives any maximum of the density on a bond between two like atoms of a non-metal or metalloid to those atoms.", "Electrons between the atoms, as in an electride, count as an atom's unless the density has a maximum there."], "values": {"mean_charges_e": {"Ba": 1.19, "Ag": -0.71, "Zn": -0.24}, "charges_of_unlike_sites_e": {"Zn1": -0.19, "Zn2": -0.3}, "mean_basin_volumes_Å3": {"Ba": 31.9, "Ag": 26.7, "Zn": 21.9}}, "structure": {"cell": {"a": 4.511, "c": 17.442}, "sites": [["Ba", "3a", 0, 0, 0], ["Ag", "3a", 0, 0, 0.1915], ["Zn", "3a", 0, 0, 0.494], ["Zn", "3a", 0, 0, 0.8077]], "relaxed_in": "r²SCAN", "starting_structure": "a calculated one from the Alexandria database"}, "ground_state": {"method": "r²SCAN", "program": "our DFT code", "energy_above_hull_meV_per_atom": 55, "magnetic_order": "none"}, "run_times": {"this_property": ["Our DFT code, r²SCAN single point with Bader charges (4 atoms, 2,646 k-points): 35 s on 4 vCPUs (AMD EPYC)."]}}